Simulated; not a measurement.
{"formula": "Ni2Si", "space_group": "Pnma", "property": "the elastic constants, and the bulk, shear and Young's moduli", "method": {"name": "small strains, starting from the crystal as relaxed in rVV10", "program": "VASP 6.6.1", "run_in": "rVV10", "as_run": ["VASP strained the relaxed crystal, in rVV10."], "in_general": "The cell is strained slightly along each independent direction, its atoms are relaxed, and the elastic constants are read from the stresses, in the ground state's own method and magnetic order. The moduli are Hill's means for a dense polycrystal at 0 K. They say how a perfect crystal gives at first, and nothing of when it yields or breaks. Our DFT code, VASP or ABINIT gives the forces and stresses, and our own scripts fit the constants to them. Outside our DFT code they also relax the atoms, and they correct VASP's stress for its cutoff."}, "notes": ["VASP strained the relaxed crystal, in rVV10."], "values": {"bulk_modulus_in_GPa": 188, "shear_modulus_in_GPa": 59, "Young's_modulus_in_GPa": 161}, "structure": {"cell": {"a": 5.039, "b": 3.75, "c": 7.106}, "sites": [["Ni", "4c", 0.0409, 0.25, 0.2042], ["Ni", "4c", 0.1697, 0.25, 0.5604], ["Si", "4c", 0.2128, 0.25, 0.8856]], "relaxed_in": "rVV10", "starting_structure": "a measured one from the Crystallography Open Database"}, "notes_on_the_results": {"notes": ["Elastic constants in GPa (atoms relaxed under strains of about 2%, x along a and y in the plane of a and b): C₁₁ = 209, C₁₂ = 148, C₁₃ = 142, C₂₂ = 325, C₂₃ = 155, C₃₃ = 318, C₄₄ = 50.4, C₅₅ = 52.9, C₆₆ = 64.9.", "A polycrystal, by Hill's mean: bulk modulus 188 GPa, shear modulus 59.3 GPa, Young's modulus 161 GPa, Poisson's ratio 0.36."]}, "run_times": {"this_calculation": ["The learned potential PET-OMat, finite-difference Hessian to precondition DFT's relaxation, 6 runs (12 atoms): 7 to 13 s each on 4 vCPUs, summing to 67 s.", "VASP, rVV10 relaxation in a fixed cell for the elastic constants, 6 runs (12 atoms, 1,440 k-points): from 45 min (3 steps) to 78 min (4 steps) on 16 vCPUs, summing to 6.2 h.", "Together these used 99 vCPU-hours."]}}